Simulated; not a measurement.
{"formula": "AgMg2GaTe4", "space_group": "I-42m", "property": "dielectric response", "method": {"name": "r²SCAN perturbation theory for the field, and r²SCAN+rVV10 finite displacements for the vibrations, at 0 K", "program": "dft"}, "notes": ["The indices and the reflectance, at normal incidence, hold well below the gap and above the vibrations, and the polarisability is by Clausius and Mossotti's relation. A single permittivity is a mean over directions, and the single index and the reflectance follow from the mean electronic permittivity. The principal indices are listed lowest first, and the birefringence is their spread.", "Tensors have x along a and y in the plane of a and b, and a Born tensor is that of the atom at its site's listed position, with a row for each direction of the field.", "The listed frequencies are harmonic, at Γ and transverse, with each degenerate set given once. Stability away from Γ wasn't calculated.", "The static permittivity is for a cell that keeps its shape, so it leaves out any part from a piezoelectric strain.", "The values leave out spin–orbit coupling.", "The remaining notes are on the crystal's structure and ground state.", "r²SCAN+rVV10 puts Cu's and Ag's filled d levels too high, so such a compound's gap is typically 0.6 to 1.1 eV too narrow, and can close.", "With spin–orbit coupling a gap in r²SCAN+rVV10 is usually too narrow, so it needn't be nearer the real one than the gap without."], "structure": {"cell": {"a": 6.403, "c": 12.398}, "sites": [["Ag", "2a", 0, 0, 0], ["Mg", "4d", 0, 0.5, 0.25], ["Ga", "2b", 0, 0, 0.5], ["Te", "8i", 0.2383, 0.2383, 0.3792]], "relaxed_in": "r²SCAN+rVV10", "starting_structure": "a calculated one from the Alexandria database"}, "values": {"static_permittivity": 8.89, "electronic_permittivity": 6.75, "ionic_permittivity": 2.14, "refractive_index": 2.6, "principal_refractive_indices": [2.563, 2.616, 2.616], "birefringence": 0.054, "reflectance_below_the_gap": 0.197, "electronic_polarisability_Å3_per_formula_unit": 39.9, "static_permittivity_tensor": [[8.86, 0, 0], [0, 8.86, 0], [0, 0, 8.96]], "electronic_permittivity_tensor": [[6.85, 0, 0], [0, 6.85, 0], [0, 0, 6.57]], "born_charges_e": [{"site": "Ag", "mean": 1.05, "tensor": [[1.18, 0, 0], [0, 1.18, 0], [0, 0, 0.81]]}, {"site": "Mg", "mean": 1.93, "tensor": [[1.83, 0.27, 0], [-0.27, 1.83, 0], [0, 0, 2.13]]}, {"site": "Ga", "mean": 2.53, "tensor": [[2.58, 0, 0], [0, 2.58, 0], [0, 0, 2.43]]}, {"site": "Te", "mean": -1.86, "tensor": [[-1.86, -0.07, 0.36], [-0.07, -1.86, 0.36], [0.17, 0.17, -1.88]]}], "infrared_active_frequencies_cm-1": [38, 50, 74, 119, 122, 199, 200, 250, 255, 264], "permittivity_that_each_adds": [0.01, 0.03, 0.0, 0.19, 0.15, 0.41, 0.27, 0.68, 0.06, 0.34], "other_optical_frequencies_cm-1": [72, 119, 119, 139, 243], "highest_polar_longitudinal_frequency_cm-1": 287}, "ground_state": {"method": "r²SCAN+rVV10", "program": "dft", "energy_above_hull_meV_per_atom": 15, "magnetic_order": "none"}, "notes_on_the_results": {"notes": ["Of the 2.14 that the ions add to the mean permittivity, 0.68 comes from the vibration at 250 cm⁻¹ (kinetic energy 82% Mg and 17% Te), 0.41 from that at 199 cm⁻¹ (68% Ga and 31% Te) and 0.34 from that at 264 cm⁻¹ (92% Mg). The lowest vibration that adds 0.1 or more is at 119 cm⁻¹ (49% Ag and 48% Te), and adds 0.19. The polar vibrations' mean frequency, weighted by what each adds and taken over inverse squares, is 191 cm⁻¹. That leaves out those under 119 cm⁻¹, which together add only 0.04.", "The lowest optical vibration's kinetic energy is 58% Te and 33% Ag, and the highest one's 92% Mg."], "on_the_method": {"known_error": "In our tests against measurements, in r²SCAN, electronic permittivities over 5, in transition metals' compounds, were typically 16% too high (12 crystals), and static ones under 20 in those compounds were 13% off (10, mostly measured at room temperature)."}}, "run_times": {"this_property": ["r²SCAN+rVV10 finite-difference Γ-point phonons with their ground state (8 atoms, 75 k-points): 54 s on 16 vCPUs (AMD EPYC).", "r²SCAN DFPT permittivity and Born charges with their ground state (8 atoms, 75 k-points, 7×7×7 k-mesh for the density and further k-points of its own for the field's response): 56 s on 16 vCPUs (AMD EPYC).", "Together these used 29 vCPU-minutes."]}}